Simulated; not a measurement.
{"formula": "Ac3O4I", "space_group": "P4/mmm", "property": "lattice thermal conductivity", "of": {"temperature_K": 300}, "method": {"name": "the phonons' Boltzmann equation with three-phonon, four-phonon and isotope scattering, and wave-like tunnelling between branches, on forces from r²SCAN", "program": "The DFT code, phono3py 4.13 and FourPhonon 1.3, with our own scripts for the force constants", "known_error": "In our test of r²SCAN near 300 K on 44 crystals that are bonded in three dimensions, it lay typically 13% above single crystals' measured values and 50% above polycrystals', and one in ten was off by a factor of 2."}, "notes": ["The crystal is taken as perfectly ordered, and any mixing of its elements on one kind of site, as in a solid solution, would usually lower the conductivity, and greatly if their masses differ widely.", "The conductivity is a mean over directions, for the perfect lattice as it is at 0 K, whether or not that survives to this temperature.", "The force constants were fitted to the forces in 90 randomly displaced supercells, with Born charges found by perturbation theory with r²SCAN.", "The strongest bonds set the cubic forces' share, which says little of a loosely held atom.", "The carriers' medians are weighted by the heat that each mode carries, and that of the free path needn't be the product of the other two. These medians follow whichever modes still carry the heat, so more scattering can raise them.", "The carriers' speed along a direction is only its part that way, and the figures that name no direction are of the mean.", "Branches are counted from the lowest at each wavevector.", "The phonons' mesh has 1,125 wavevectors, and a listed mode's share of the heat is that of all its equivalent wavevectors together. The modes nearest Γ also stand for the longer waves that the mesh misses, so their shares, and those of the lowest frequencies, depend on the mesh. The four-phonon rates are sampled at random, so the lifetime and share of a mode that is scattered mostly that way can be far off.", "Tunnelling between branches is in the conductivity, and is left out of the shares of the heat and of the medians.", "An element's sites are numbered in the order in which the structure lists them.", "Ac is taken as one isotope, and the defects that radioactive decay leaves in a real crystal, which lower its conductivity, are left out.", "Wavevectors q are in the reciprocal axes of the conventional cell.", "The vibrations are calculated without spin–orbit coupling, which can shift them with such heavy atoms.", "The remaining notes are on the crystal's structure and ground state.", "The gap in r²SCAN is typically 20 to 30% too narrow, by our tests."], "values": {"conductivity_W_per_m_K": 4.0, "conductivity_by_axis_W_per_m_K": {"a": 5.5, "b": 5.5, "c": 0.8}, "isotopically_pure_conductivity_W_per_m_K": 4.0, "conductivity_in_100_nm_grains_W_per_m_K": 3.0, "conductivity_by_axis_within_one_100_nm_grain_W_per_m_K": {"a": 4.3, "b": 4.3, "c": 0.51}, "frequency_below_which_heat_is_carried_in_100_nm_grains_cm-1": {"50%": 68, "90%": 299}, "percent_of_heat_by_the_lowest_three_branches_in_100_nm_grains": 38, "lattice_thermal_diffusivity_mm2_per_s": 2.5, "isochoric_heat_capacity_MJ_per_m3_K": 1.58, "heat_carriers": {"median_free_path_nm": 14, "median_speed_km_per_s": 1.8, "median_lifetime_ps": 8.2, "percent_of_heat_capacity_that_carries_half_the_heat": 5.8}, "heat_carriers_along_the_best_direction": {"median_speed_km_per_s": 1.5, "median_lifetime_ps": 7.9, "percent_of_heat_capacity_that_carries_half_the_heat": 3.9}, "heat_carriers_along_the_worst_direction": {"median_speed_km_per_s": 1.5, "median_lifetime_ps": 29, "percent_of_heat_capacity_that_carries_half_the_heat": 0.12}, "frequency_below_which_heat_is_carried_cm-1": {"50%": 56, "90%": 278}, "percent_of_heat_by_frequency_cm-1": {"0 to 50": 43, "50 to 100": 36, "100 to 150": 7, "150 to 200": 0, "200 to 250": 1, "250 to 300": 5, "300 to 350": 3, "over 350": 5}, "percent_of_heat_by_branch": {"1": 11, "2": 22, "3": 15, "4": 9, "5": 6, "6": 6, "7 to 24": 31}, "modes_that_carry_the_most_heat": [{"branch": 3, "at": "q = (1/15, 0, 0)", "equivalent_wavevectors": 4, "frequency_cm-1": 21, "speed_km_per_s": 3.9, "lifetime_ps": 82, "percent_of_heat": 4.2}, {"branch": 2, "at": "q = (1/15, 0, 0)", "equivalent_wavevectors": 4, "frequency_cm-1": 13, "speed_km_per_s": 2.5, "lifetime_ps": 190, "percent_of_heat": 3.9}, {"branch": 2, "at": "q = (1/15, 1/15, 0)", "equivalent_wavevectors": 4, "frequency_cm-1": 17, "speed_km_per_s": 2.3, "lifetime_ps": 200, "percent_of_heat": 3.3}, {"branch": 2, "at": "q = (1/15, 0, 1/5)", "equivalent_wavevectors": 8, "frequency_cm-1": 16, "speed_km_per_s": 1.9, "lifetime_ps": 100, "percent_of_heat": 2.5}, {"branch": 3, "at": "q = (1/15, 1/15, 0)", "equivalent_wavevectors": 4, "frequency_cm-1": 29, "speed_km_per_s": 3.5, "lifetime_ps": 29, "percent_of_heat": 1.1}, {"branch": 2, "at": "q = (2/15, 1/15, 0)", "equivalent_wavevectors": 8, "frequency_cm-1": 27, "speed_km_per_s": 2.1, "lifetime_ps": 43, "percent_of_heat": 1.0}, {"branch": 2, "at": "q = (2/15, 1/15, 1/5)", "equivalent_wavevectors": 16, "frequency_cm-1": 29, "speed_km_per_s": 2.1, "lifetime_ps": 22, "percent_of_heat": 1.0}, {"branch": 4, "at": "q = (2/15, 1/15, 2/5)", "equivalent_wavevectors": 16, "frequency_cm-1": 44, "speed_km_per_s": 2.6, "lifetime_ps": 13, "percent_of_heat": 0.9}], "heat_capacity_weighted_anharmonic_linewidth_percent_of_frequency": 2.1, "cubic_forces_at_classical_thermal_displacements_percent_of_harmonic": 15, "four_phonon_percent_of_heat_carrying_phonons_scattering": 15, "tunnelling_percent_of_conductivity": 3}, "structure": {"cell": {"a": 4.274, "c": 10.173}, "sites": [["Ac", "1a", 0, 0, 0], ["Ac", "2h", 0.5, 0.5, 0.2568], ["O", "4i", 0, 0.5, 0.1515], ["I", "1b", 0, 0, 0.5]], "relaxed_in": "r²SCAN", "starting_structure": "a calculated one from the Alexandria database"}, "ground_state": {"method": "r²SCAN", "program": "dft", "energy_above_hull_meV_per_atom": 0, "magnetic_order": "none"}, "notes_on_the_results": {"notes": ["The conductivity would be 28% higher without four-phonon scattering, and 6% lower in the relaxation-time approximation.", "Our own correction for the longest sound waves, which phono3py's mesh samples poorly, gives 7% of the conductivity.", "The grains' walls are taken to scatter every phonon. The conductivity in grains includes 0.12 W/(m K) of tunnelling, which was calculated again with the walls' scattering added to the modes' widths. The values by axis within one grain include tunnelling.", "Tunnelling isn't calculated again for the mean values without four-phonon scattering and with one isotope of each element, but is held at 0.12 W/(m K).", "By the fitted force constants, the lowest optical mode at Γ is 40 cm⁻¹, moving the atoms mostly perpendicular to c, with 85% of its kinetic energy on I and 14% on Ac; and the lowest mode of the waves that double the cell, at Z, is 15 cm⁻¹, moving the atoms mostly perpendicular to c, with 92% of its kinetic energy on Ac (61% on Ac2 and 31% on Ac1). Under 40 cm⁻¹ the fit can be off by tens of cm⁻¹, and can hide a weak instability. A mode can be low because its atoms are heavy, so these shares needn't show which atom is held most loosely.", "A separate calculation of its harmonic spectrum, by frozen waves, found no imaginary mode at its own wavevectors."]}, "run_times": {"this_property": ["Drawing of randomly displaced supercells: 1 s on 4 vCPUs (AMD EPYC).", "r²SCAN single point, 72 runs: from 22 s (24 atoms, 2×2×2 k-mesh) to 2.5 min (40 atoms, 6 k-points) on 4 vCPUs, summing to 82 min.", "r²SCAN single point, 22 runs (40 atoms): from 15 s to 48 s (both of those: 2×2×2 k-mesh) on 16 vCPUs, summing to 12 min.", "r²SCAN DFPT permittivity and Born charges with their ground state (8 atoms, 64 k-points, 64-point k-mesh for the field's response in a reduced basis, 448-point k-mesh for the sum of the electric susceptibility): 5.7 min on 4 vCPUs (Intel Xeon).", "phono3py and FourPhonon, phonon Boltzmann transport with three-phonon scattering and randomly sampled four-phonon processes, after a fit of force constants to given forces (8 atoms, 1,125 three-phonon q-points): 1.8 min on 16 vCPUs (Intel Xeon).", "Together these used 9.4 vCPU-hours."]}}